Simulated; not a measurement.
{"formula": "BaAu2O4", "space_group": "I4_1/a", "property": "point defect", "of": {"defect": "F on O's site"}, "method": {"name": "r²SCAN supercell at one k-point, searched from several starting structures in PBEsol, relaxed in VASP, given its energies by single points in our DFT code, corrected for its size, and set against HSE06's band edges", "program": "VASP 6.6.1 for the supercells' structures, with our DFT code for their energies, our DFT code for the band edges and the permittivity, and pydefect 0.10.1 for the correction", "known_error": "Twenty donors' levels were 0.15 eV from measured ones on average, but the seven deeper than 0.1 eV were 0.4 off and the worst 1.4; formation energies were 0.5 eV off for Schottky and Frenkel pairs, nearly all in halides, and a like calculation of neutral oxygen vacancies was 0.8 eV off. All those tests but the oxygen vacancies' had VASP's energies for the supercells, and not our DFT code's. The cells weren't relaxed again in our DFT code, which would usually change the energies only slightly. A capture's relaxation and emission peak are more sensitive to that."}, "notes": ["Charges from +1 to −3 were calculated, in a supercell of 70 atoms whose images lie 10.3 Å apart. There, at one mean-value k-point, away from Γ, VASP relaxed 21 defect structures with PBEsol, and then, with r²SCAN, the best at each charge that the defect held. A relaxation stops, often at its first step in the second functional, once it is predicted to gain under 4 meV more in the first or 8 meV in the second, and that gain is counted. One that runs out of steps may have up to 50 meV left. The size correction (after Kumagai and Oba) uses a static permittivity of 9.5 to 11.4 by axis.", "A charge more negative than −1 would be unusual for this defect, and isn't counted. Its last electrons may be trapped on the host's atoms beside it. Whether a charge more negative than −1 is stable isn't known, since that turns on an energy that this method can't give.", "Each charge's spin was chosen at a k-point that splits degenerate levels, and in PBEsol unless another came close there, so a higher one may be the true one. Only the nearest neighbours are listed, so longer bonds may be left out. HSE06 often makes so wide a gap too narrow, by a few tenths of an eV or, in the widest, by over 2 eV, so levels may lie further from one edge or both than is given, and one just inside the true gap may be missed. The edges' error also passes into the formation energies of charged states, and of those with a shallow or localised carrier.", "The remaining notes are on the crystal's structure and ground state.", "In our tests on compounds of Rh, Ir, Pd, Pt or Au with oxygen or a halogen, the gap in r²SCAN was typically 30 to 50% narrower than HSE06's, which may itself be too wide."], "caution": "Some of these results are doubtful; see the notes after them.", "values": {"host_band_gap_eV": 3.1, "stable_charges": [1, 0, -1], "further_charges_may_be_stable": true, "transition_levels": [{"charges": "+1/0", "above_valence_band_eV": 1.79, "below_conduction_band_eV": 1.31}, {"charges": "0/-1", "above_valence_band_eV": 2.51, "below_conduction_band_eV": 0.59}], "formation_energy_with_fermi_level_at_valence_band_top_eV": {"+1": 0.64, "0": 2.42, "-1": 4.93}, "formation_energy_with_fermi_level_in_mid_gap_eV": 2.19, "growth_for_these_energies": {"chemical_potentials_from_elements_at_0_K_eV": {"F": -3.8, "O": -0.89}, "in_equilibrium_with": ["elemental Au", "solid BaF₂ from the Materials Project", "solid Ba₂AuO₃ (structure by analogy)"]}, "unpaired_electrons": {"+1": 0, "0": 1, "-1": null}, "capture_of_a_carrier": {"charge_before": 0, "captures": "hole", "zero_phonon_line_eV": 1.79, "relaxation_energy_eV": 0.72, "mean_phonon_energy_meV": 37, "huang_rhys_factor": 19.5, "classical_barrier_to_nonradiative_capture_eV": 0.39, "emission_peak_if_radiative_eV": 1.07, "emission_width_at_300_K_eV": 0.49}}, "structure": {"origin_choice": 2, "cell": {"a": 6.472, "c": 10.27}, "sites": [["Ba", "4a", 0, 0.25, 0.125], ["Au", "8d", 0, 0, 0.5], ["O", "16f", 0.1491, 0.0153, 0.3291]], "relaxed_in": "r²SCAN", "starting_structure": "a measured one from the Crystallography Open Database"}, "ground_state": {"method": "r²SCAN", "program": "our DFT code", "energy_above_hull_meV_per_atom": 0, "magnetic_order": "none"}, "notes_on_the_results": {"notes": ["Aligned by the mean electrostatic potential, HSE06's valence-band top lies 0.89 eV below r²SCAN's, and its conduction-band bottom 0.41 eV above r²SCAN's, whose gap is 1.79 eV with the supercell's settings. These values leave out spin–orbit coupling, which narrows the ground state's gap by 0.09 eV. Unless it is said below, a deep level stays put while those edges move, so its depth changes by that edge's shift.", "The formation energies and levels are from single points in our DFT code with r²SCAN, at the same k-point, on the structures that VASP relaxed: the perfect cell's and the defect's at charges of +1, 0, −1, −2 and −3. The elements' energies are our DFT code's too, as the chemical potentials are. The structures, the spins, the orbitals that decide which states count and the relaxation that follows a capture are VASP's. So are r²SCAN's own gap and band edges above.", "At a charge of +1, it has 2 Au at 2.10 Å and 2 Ba at 2.83 to 2.88 Å, where O had 2 Au at 2.01 Å and 2 Ba at 2.77 Å. At a charge of 0, with one unpaired electron and 76% of the atoms' spin on one Au and one O, it has 2 Au at 2.04 to 2.48 Å and 2 Ba at 2.64 to 2.76 Å, where O had 2 Au at 2.01 Å and 2 Ba at 2.77 Å, and lies 0.4 Å off the site. At a charge of −1, it has 2 Au at 2.37 to 2.82 Å, 2 Ba at 2.41 to 2.52 Å and 2 O at 2.68 to 2.85 Å, where O had 2 Au at 2.01 Å, 1 O at 2.73 Å and 2 Ba at 2.77 Å (of which 1 Au is now 2.90 Å away), and lies 1.1 Å off the site. At a charge of −2, with one unpaired electron and 53% of the atoms' spin on one Au and one O, it has 2 Ba at 2.41 to 2.48 Å, 2 Au at 2.44 to 2.72 Å and 3 O at 2.64 to 2.91 Å, where O had 2 Au at 2.01 Å, 1 O at 2.73 Å and 2 Ba at 2.77 Å (of which 1 Au is now 2.99 Å away), and lies 1.3 Å off the site.", "By these energies the crystal can't form from O₂ at 1000 K and 1 bar (−1.10 eV for O), so the growth that needs the least of that gas is taken, whether or not it is the best.", "At a charge of 0 the defect can capture a hole from the valence-band top, which frees 1.79 eV. The atoms then move, by 3.1 amu^½ Å in mass-weighted distance, and give 0.72 eV to phonons, so the emission peaks at 1.07 eV. Of that relaxation, 0.09 eV is the correction for the cell's size, mostly for the ions' polarisation beyond it. The motion and its forces are only those within the cell. By the forces that set off that motion, the phonons' mean energy is 37 meV, and so the Huang–Rhys factor is 20. That makes the band 0.38 eV wide at half its height in the cold, and 0.49 eV at 300 K. The two states' parabolas cross 0.39 eV up, which is the classical barrier to capture without light. Any error in HSE06's gap passes into these energies. Stiff modes rule the phonons' mean energy, so the Huang–Rhys factor is a lower bound. In our tests in GaN, this method's emission peaks were 0.15 to 0.9 eV too low.", "The spin isn't settled, since with two unpaired electrons the charge of −1 lies only about 0.01 eV higher than with none.", "These numbers aren't settled, and are only for information. With the Fermi level at the valence-band top, the formation energy came out at 7.63 eV at a charge of −2 and 11.01 eV at −3. Counted from the valence-band top, the runs put the level (−1/−2) at 2.70 eV."]}, "run_times": {"this_property": ["Our DFT code, r²SCAN single point, 7 runs: from 10 s (14 atoms, 4×4×4 k-mesh) to 2.4 min (70 atoms, 1 k-point, spin-polarised, charged cell) on 4 vCPUs, summing to 9.7 min.", "Our DFT code, HSE06 single point with band energies (14 atoms, 4×4×4 k-mesh, bands at 2 k-points): 59 s on 16 vCPUs (AMD EPYC).", "Our DFT code, r²SCAN single point with band energies (14 atoms, 5×5×5 k-mesh, bands at 4 k-points): 13 s on 4 vCPUs (AMD EPYC).", "Our DFT code, r²SCAN DFPT Γ-point phonons, permittivity and Born charges with their ground state (14 atoms, 75 k-points, further k-points of its own for the field's response): 1.7 min on 4 vCPUs (Intel Xeon Platinum 8375C).", "pydefect, finite-size charge corrections, 25 runs: 2 to 3 s each on 4 vCPUs (AMD EPYC), summing to 56 s.", "Its runs, timed or not, include those on the perfect crystal, and any on an element, but not those behind its hull of competing phases."]}}